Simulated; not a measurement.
{"formula": "Y2Rh2Au", "space_group": "P4/mbm", "property": "optical response and colour of a metal", "method": {"name": "r²SCAN", "program": "dft", "known_error": "In our tests on 21 metals, its reflectance near 633 nm missed the measured one by 4 percentage points in the median, but by 19 to 28 in copper, TiN and AuAl₂, and in an earlier test by 38 in VN."}, "notes": ["The spectrum is that of independent particles, without local fields or spin–orbit coupling. The free electrons' damping isn't calculated, but taken as 0.1 eV. The transitions between bands are smeared by 0.1 eV, and their lifetimes, which would smooth peaks and dips, are left out.", "A reflectance is a flat surface's at normal incidence, and the colour is that of its mirror reflection in daylight. They and ε are means over polarisations. The film is free-standing and has that mean ε, and the sunlight is AM1.5G. The sphere is far smaller than the wavelength, and a value for a range is a mean over photon energy.", "r²SCAN puts the filled d bands of Au too high, so any transitions from them begin too low, in a true metal by some tenths of an eV.", "The lowest plasmon is taken as the first energy at which ε₁ rises through zero with an ε₂ under 2, or under 5 if that zero is sharp. The strongest peak of energy loss can lie far higher. Over 8 eV ε₁ often grazes zero, so the plasmon can be many eV wide, and another zero could have counted. Its energy hasn't been tested against measurement."], "values": {"unscreened_plasma_energy_of_free_electrons_eV": 3.73, "least_unscreened_plasma_energy_over_polarisations_eV": 3.49, "polarisation_of_plasmon_and_onset": "along c", "lowest_plasmon_eV": 11.52, "interband_onset_eV": null, "reflectance_percent": {"450 nm": 56, "550 nm": 57, "633 nm": 59, "650 nm": 59}, "permittivity_at_633_nm": {"ε1": -0.92, "ε2": 27}, "interband_ε2": {"0.5 eV": 29, "0.75 eV": 23, "1 eV": 26, "1.25 eV": 28, "1.5 eV": 27, "2 eV": 26, "3 eV": 13, "5 eV": 6.5}, "plasmonic_quality_−ε1/ε2_at_633_nm": 0.03, "colour_CIELAB": {"L*": 80, "a*": 1, "b*": 2, "C*": 2}, "sunlight_absorbed_by_an_opaque_piece_percent": 43, "daylight_through_a_10_nm_film_percent": 19, "width_of_hyperbolic_range_eV": 0.0, "absorption_of_a_small_sphere_in_water_um2_per_um3": {"400 to 700 nm": 14, "700 to 1350 nm": 4.2}, "mean_interband_ε2_from_800_to_2500_nm": 26}, "structure": {"cell": {"a": 7.275, "c": 3.792}, "sites": [["Y", "4g", 0.1726, 0.6726, 0], ["Rh", "4h", 0.3673, 0.8673, 0.5], ["Au", "2b", 0, 0, 0.5]], "relaxed_in": "r²SCAN", "starting_structure": "a calculated one from the Alexandria database"}, "ground_state": {"method": "r²SCAN", "program": "dft", "energy_above_hull_meV_per_atom": 30, "magnetic_order": "none"}, "notes_on_the_results": {"notes": ["The free electrons' plasma energy is 3.73 eV (3.5 across c and 4.2 along c). The plasmon is given for light polarised along c, where the crystal conducts best. That polarisation's ε₁ first rises through zero at 0.85 eV, but with an ε₂ of 20 that is too damped to count as a plasmon. The lowest zero that is sharp, or has little loss, is the plasmon at 11.52 eV.", "Up to 8 eV, the mean ε₂ of the transitions between bands has a local peak of 31 at 1.7 eV. For light polarised along c, the ε₂ of the transitions between bands is already over 1 at 0.3 eV, the lowest energy that is looked at, so no onset is given. A clear window, in which it stays under 1 just above the plasmon, is looked for only where the plasmon lies under 5 eV.", "The absorption of a small sphere of it in water has no strong, clear peak between 0.5 and 5 eV, but rises to 71 μm² per μm³ by 5 eV. The sphere's plasmon needs ε₁ near −3.5 and a small ε₂.", "From 3.48 eV to 3.73 eV, ε₁ is negative for one polarisation and positive for another, and that is the widest of several such stretches. But to count as hyperbolic it has to be larger in size than ε₂ in both, and no such range is 0.05 eV wide. Within that stretch it comes nearest at 3.60 eV, where ε is −3.7 + 10i across c and 1.0 + 11i along c."]}, "run_times": {"this_property": ["r²SCAN single point with independent-particle optics (10 atoms, 300 k-points, 150-point k-mesh for the optics, 176 bands, k·p interpolation between the k-points): 74 s on 4 vCPUs (AMD EPYC)."]}}